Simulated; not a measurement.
{"formula": "Hf5Fe4Pt", "space_group": "P4/mmm", "property": "magnetic moments under pressure", "method": {"name": "r²SCAN, from cells of slightly less and more volume with the shape and atoms relaxed, at 0 K", "program": "dft", "known_error": "In our tests of r²SCAN on three strongly magnetic metals, the net moment's fall with pressure was within 12% of the measured one in two of them, but three times too small in YFe₂, and in 29 crystals whose d ln m/d ln V was 1 or more, another meta-GGA found no magnetic order in half, and typically differed by a factor of two in the rest."}, "notes": ["The values leave out spin–orbit coupling.", "The remaining notes are on the crystal's structure and ground state.", "r²SCAN puts the magnetic metals Cr, Fe and Co too low in energy beside many of their compounds, so one that has been made can seem unstable, most of all where that element is among its competing phases.", "r²SCAN can give a metal moments that are too large, or that the real one lacks, and can choose the wrong order."], "caution": "The crystal's structure or ground state is in some doubt; see the notes after the results.", "structure": {"cell": {"a": 3.179, "c": 15.963}, "sites": [["Hf", "1a", 0, 0, 0], ["Hf", "2g", 0, 0, 0.1952], ["Hf", "2g", 0, 0, 0.3909], ["Fe", "2h", 0.5, 0.5, 0.0989], ["Fe", "2h", 0.5, 0.5, 0.2985], ["Pt", "1d", 0.5, 0.5, 0.5]], "relaxed_in": "r²SCAN", "starting_structure": "a calculated one from the Alexandria database"}, "values": {"log_moment_slope_with_log_volume": 2.68, "hydrostatic_bulk_modulus_GPa": 160}, "ground_state": {"method": "r²SCAN", "program": "dft", "energy_above_hull_meV_per_atom": 87, "magnetic_order": "antiferromagnetic"}, "notes_on_the_results": {"notes": ["With 2% less and more volume (steps of 0.02 in ln V), and the shape and atoms relaxed, in the same magnetic order, the pressure changes by +3.35 and −3.05 GPa, which is a bulk modulus of 160 GPa. Each 1% of volume changes a by 0.35% and c by 0.31%.", "The integral of the spin density's size, which is 0.65 μB per atom, changes by −5.27% when squeezed and by +5.46% when stretched, so d ln m/d ln V is 2.68.", "The remaining notes are on the crystal's structure and ground state.", "In its magnetic order, a distortion strains the crystal by up to 0.9%, which is averaged out in the structure that is given."]}, "run_times": {"this_property": ["r²SCAN relaxation in a fixed cell, 8 runs (20 atoms, 256 k-points, spin-polarised): from 1.8 min (1 step) to 5.5 min (3 steps) on 16 vCPUs (Intel Xeon), summing to 30 min."]}}